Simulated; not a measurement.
{"formula": "CsRbZnSn", "space_group": "P2_1/m", "property": "band gap under pressure", "method": {"name": "r²SCAN, from cells of slightly less and more volume with the shape and atoms relaxed, at 0 K", "program": "dft", "known_error": "In our tests of r²SCAN on nine mostly stiff crystals without moments, the gap's dE/d ln V was on average 1.0 eV from the measured one and its dE/dP 7 meV per GPa, though a soft crystal's error per GPa can be many times that."}, "notes": ["The slopes leave out spin–orbit coupling, which can change them."], "values": {"gap_slope_with_pressure_meV_per_GPa": -99.2, "gap_slope_with_log_volume_eV": 1.33, "least_direct_gap_slope_with_log_volume_eV": 1.36, "hydrostatic_bulk_modulus_GPa": 13.4}, "structure": {"cell": {"a": 6.786, "b": 6.809, "c": 7.674, "beta": 110.26}, "sites": [["Cs", "2e", 0.454, 0.25, 0.8332], ["Rb", "2e", 0.7987, 0.25, 0.5144], ["Zn", "2a", 0, 0, 0], ["Sn", "2e", 0.1976, 0.25, 0.2521]], "relaxed_in": "r²SCAN", "starting_structure": "a calculated one from the Open Quantum Materials Database"}, "ground_state": {"method": "r²SCAN", "program": "dft", "energy_above_hull_meV_per_atom": 0, "band_gap_eV": 0.65, "band_gap_with_spin_orbit_eV": 0.66, "magnetic_order": "none"}, "notes_on_the_results": {"notes": ["With 2% less and more volume (steps of 0.02 in ln V), and the shape and atoms relaxed, the pressure changes by +0.28 and −0.26 GPa, which is a bulk modulus of 13.4 GPa. Each 1% of volume changes a by 0.39%, b by 0.43% and c by 0.22%, and the angles too.", "The r²SCAN gap changes by −27 meV when squeezed and by +26 meV when stretched, so dE/d ln V is 1.33 eV and dE/dP is −99.2 meV per GPa.", "The least direct gap changes by −27 meV when squeezed and by +27 meV when stretched, so its dE/d ln V is 1.36 eV and its dE/dP is −102.0 meV per GPa.", "The remaining notes are on the crystal's structure and ground state.", "At its size, the gap in r²SCAN is typically 20 to 40% too narrow, by our tests, and can be under half the real one."]}, "run_times": {"this_property": ["r²SCAN relaxation in a fixed cell, 9 runs (8 atoms, 120 k-points): from 10 s to 58 s (both of those: 3 steps) on 16 vCPUs (Intel Xeon), summing to 3.4 min.", "r²SCAN single point with band energies, 3 runs (8 atoms, 72 k-points): from 30 s to 31 s (both of those: bands at 49 k-points) on 4 vCPUs (Intel Xeon), summing to 91 s.", "Together these used 60 vCPU-minutes."]}}